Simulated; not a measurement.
{"fragment": "SiH3SiH2", "formula": "Si2H5", "covered_by": "O*, 6 in the cell, or 5.9 a nm²", "face": "Ru(0001)", "about": "Part of a network of reactions for the thermal atomic layer deposition of Ru on itself. The slab was cut from the crystal at rev-vdW-DF2's lattice (a = 2.711, c = 4.276 Å), and is 6.4 Å thick, with its lowest 50% of atoms held. In rev-vdW-DF2's tests of this slab with Cl, CO and an adatom, a finer k-mesh than the energies' moved an energy of adsorption by up to 0.01 eV (0.5%), a wider cell (where the site was the same) by 0.01 eV (0.6%), and more held layers by 0.07 eV (3.3%), where the percentages are of those energies' mean size.", "method": "Plane-wave PAW DFT in our DFT code. rev-vdW-DF2 made the structures and vibrations, from starts that learned potentials proposed, and r²SCAN+rVV10, optB88-vdW and RPBE are single points on those structures. optB88-vdW is close kin to rev-vdW-DF2, so their agreement shows little. RPBE has no dispersion, so it binds large fragments too weakly, to the slab and to each other. A star marks what is adsorbed. Energies are electronic, with no zero-point energy unless they say so. PET-MAD ran with D3 dispersion. The slab is Ru64, with its lowest 32 atoms held, in a cell of 1.02 nm² by 22.5 Å, with a dipole correction. Its k-mesh is 2×2 shifted for structures and 3×3 shifted for energies, which are extrapolated from a Gaussian smearing of 0.2 eV. Each energy had a search for lower electronic states. rev-vdW-DF2's also tested for a magnet, and the other methods have spin only where it found one. In a bond or a structure the slab's atoms are marked (s) and the layer's (l), and z is from the slab's highest atom under the layer alone. Atoms count as bonded within 1.22 times the sum of their covalent radii plus 0.1 Å, and hollows of different stacking aren't told apart. Wavenumbers are with the slab held still, so by the reduced mass the stretch of a bond to one of its atoms is too low, by up to about half where that atom is much the lighter. The layer is held still too, so the stretch of a heavy atom's bond to one of its light atoms can be several times too low. The layer's copies are spectators, and whatever the equation names is added to them. Every structure has that same count, which stay whole on the slab but are arranged anew, and its energy is taken against the layer alone, as its own search arranged it, which needn't be the lowest way. What is added can squeeze the spectators into the rest of a small cell, which can cost more than on a wide face at this coverage. Only a metal atom that is added, bare or in a complex, may bond to spectators, and not if one of its ligands is their like. Any other bond to one counts as another species, and so as another step. Whether such a layer would form, or last at a process's temperature, isn't tested here.", "the_layer_alone_in_rev-vdW-DF2": {"copies_by_their_bonds": {"O to 3 Ru": 6}}, "known_errors": ["Against 9 binding energies of H, O and small molecules on Ru, Rh and Ir, derived from measurements, the mean absolute error was 0.33 eV (29% of the mean size) in rev-vdW-DF2, 0.49 (43%) in r²SCAN+rVV10, 0.33 (29%) in optB88-vdW and 0.29 (25%) in RPBE. In rev-vdW-DF2, all of them were too strong. RPBE's error is mostly that of NH₃ and two alkanes, which it binds too weakly or not at all. In rev-vdW-DF2, 7 differences between them of over 0.2 eV (0.61 on average) were 25% off, and 100% had the right sign. So rev-vdW-DF2 missed our pass mark (0.2 eV and 25%, with differences under 50% off and 85% right in sign). Trends between faces are barely tested. No measured case had a halogen, a precursor or a large ligand, or was on Mo or a compound.", "That check is of clean faces. Among spectators only two values were checked, water's binding among O on Ru and CO's barrier to burning among O on Rh (with 0.44 of a layer, against the measured 0.5), and the mean absolute error was 0.18 eV (20% of the mean size) in rev-vdW-DF2, 0.33 (37%) in r²SCAN+rVV10, 0.18 (21%) in optB88-vdW and 0.27 (30%) in RPBE. These are too few for a pass.", "A lower arrangement may exist. A fragment that is no step's reactant has seldom had such a start.", "Of 161 random states and tops on covered faces, a search twice as long from another seed found one lower by over 0.1 eV for 29 (18%), by 1.12 eV at most, and only a higher one for 25. It found one for 1 of the 2 that had none.", "In 14 random cases with no spin in the narrower cells, VASP's r²SCAN+rVV10 gave the saddles' heights over their two ends within 0.008 eV of this program's on average (1.0% of their mean size), and 0.04 eV at worst."], "search": "The learned potential PET-MAD relaxed 56 starts, and then 32 changes to the lowest. Some were set aside, as it broke up (8 starts); it bonded to a spectator (1 start). Another learned potential relaxed the lowest again. DFT relaxed 5 of the proposed structures.", "reaction": "2 SiH4(g) → SiH3SiH2* + 1.5 H2(g)", "its_energy_eV": {"covered": {"rev-vdW-DF2": -3.54, "r²SCAN+rVV10": -4.08, "optB88-vdW": -3.09, "RPBE": -2.22, "range": "1.86 eV, 58% of their mean size (0.99 eV without RPBE)", "signs": "agree"}, "clean": {"rev-vdW-DF2": -4.57, "r²SCAN+rVV10": -5.2, "optB88-vdW": -4.14, "RPBE": -3.38}}, "rise_from_the_clean_face_eV": {"rev-vdW-DF2": 1.03, "r²SCAN+rVV10": 1.13, "optB88-vdW": 1.06, "RPBE": 1.16, "range": "0.13 eV, 12% of their mean size (0.10 eV without RPBE)", "signs": "agree"}, "in_rev-vdW-DF2": {"bonded": "Si to 3 Ru (×2); H to 1 Ru (×3)", "bonded_on_the_clean_face": "Si to 3 Ru (×2); H to 1 Ru (×3)", "bonds_to_the_slab_Å": {"Si1–Ru(s)": [2.32, 2.38, 2.42], "H3–Ru(s)": [1.72], "Si4–Ru(s)": [2.36, 2.37, 2.43], "H6–Ru(s)": [1.7], "H7–Ru(s)": [1.71]}, "own_bonds_Å": {"Si1–H2": 1.49, "Si1–H3": 1.77, "Si1–Si4": 2.83, "Si4–H5": 1.49, "Si4–H6": 1.81, "Si4–H7": 1.8}, "bader_charge_e": 0.65, "bader_charges_e": {"Si1": 1.39, "H2": -0.59, "H3": -0.38, "Si4": 1.5, "H5": -0.6, "H6": -0.31, "H7": -0.36}, "work_function_eV": {"the_layer_alone": 5.8, "with_it": 5.2}, "wavenumbers_cm-1": "178 196 215 276 352 373 446 469 502 517 543 556 569 798 837 900 1616 1652 1704 2141 2150", "to_the_nearest_spectators_Å": ["H6–O(l) 2.99", "Si1–O(l) 3.12", "H3–O(l) 3.85"], "structure_Å": "Si1 0.00 0.00 1.73; H2 0.10 0.08 3.22; H3 -1.57 0.82 1.65; Si4 -1.38 -2.47 1.72; H5 -1.40 -2.53 3.21; H6 -1.47 -4.27 1.58; H7 -2.96 -1.62 1.65; Ru(s) -0.03 -1.60 -0.03; Ru(s) -1.41 0.80 -0.06; Ru(s) 1.34 0.73 -0.01; Ru(s) -2.80 -1.62 -0.05; Ru(s) -1.38 -3.99 -0.09; O(l) -4.19 -5.44 1.15; O(l) 2.65 1.56 1.26; O(l) -5.33 1.50 1.19"}, "doubts": ["Some of these results are doubtful; see the notes after them."], "notes_on_the_results": {"doubts": ["In rev-vdW-DF2 1 of 2 starts of SiH3SiH2* on the clean face didn't stay as they were. The lowest of those became SiH2SiH2* + H*, 0.40 eV below the given state, which may be short-lived."]}, "run_times": ["a search for a fragment's layers with the learned potential PET-MAD (82 atoms): 707 s on 16 vCPUs (AMD EPYC).", "anneals by molecular dynamics, and relaxations with a learned potential, and not DFT (70 atoms): 83 s on one shared H100.", "relaxations with a learned potential, and not DFT, 2 runs (70 to 77 atoms): 1 s each on one shared H100.", "rev-vdW-DF2 relaxation of a slab in our DFT code, 9 runs (70 to 77 atoms): 28 to 56 s each on 16 vCPUs (AMD EPYC).", "rev-vdW-DF2 single point on a slab in our DFT code, with a search for lower electronic states, 3 runs (70 to 77 atoms): 16 to 280 s each on 16 vCPUs (AMD EPYC).", "a search for a fragment's poses with the learned potential PET-MAD (71 atoms): 113 s on 16 vCPUs (AMD EPYC).", "a search for a fragment's poses among spectators with the learned potential PET-MAD (77 atoms): 140 s on 16 vCPUs (AMD EPYC).", "r²SCAN+rVV10 single point on a slab in our DFT code, with a search for lower electronic states, 2 runs (70 to 77 atoms): 106 to 117 s each on 16 vCPUs (AMD EPYC).", "optB88-vdW single point on a slab in our DFT code, with a search for lower electronic states, 2 runs (70 to 77 atoms): 38 to 48 s each on 16 vCPUs (AMD EPYC).", "RPBE single point on a slab in our DFT code, with a search for lower electronic states, 2 runs (70 to 77 atoms): 28 to 32 s each on 16 vCPUs (AMD EPYC).", "rev-vdW-DF2 force constants of an adsorbate by finite differences in our DFT code, 2 runs (77 atoms): 183 to 282 s each on 16 vCPUs (AMD EPYC)."]}